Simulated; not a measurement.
{"formula": "TiAuZn4", "space_group": "P6/mmm", "property": "Bader charges", "method": {"name": "r²SCAN, with Bader's analysis of the density", "program": "our DFT code", "known_error": "In our tests on over 100 crystals, our DFT code's and VASP's mean charges of an element differed by 0.01 e in the median, and by about 0.3 e at most, in perchlorates, where our DFT code's match a calculation with all the electrons."}, "notes": ["A Bader charge is not an oxidation state: in a salt it's usually smaller, and in an alloy it also counts how the atoms share the space.", "Our own script averages the atoms' charges, and gives any maximum of the density on a bond between two like atoms of a non-metal or metalloid to those atoms.", "Electrons between the atoms, as in an electride, count as an atom's unless the density has a maximum there.", "The values leave out spin–orbit coupling."], "caution": "The crystal's structure or ground state is in some doubt; see the notes after the results.", "values": {"mean_charges_e": {"Ti": 1.32, "Au": -0.97, "Zn": -0.09}, "mean_basin_volumes_Å3": {"Ti": 11.0, "Au": 21.9, "Zn": 14.2}}, "structure": {"cell": {"a": 4.263, "c": 5.708}, "sites": [["Ti", "1a", 0, 0, 0], ["Au", "1b", 0, 0, 0.5], ["Zn", "4h", "1/3", "2/3", 0.2425]], "relaxed_in": "r²SCAN", "starting_structure": "a calculated one from the Alexandria database"}, "ground_state": {"method": "r²SCAN", "program": "our DFT code", "energy_above_hull_meV_per_atom": 30, "magnetic_order": "antiferromagnetic"}, "notes_on_the_results": {"notes": ["The remaining notes are on the crystal's structure and ground state.", "Only some starts reach its moments, and DFT often gives such a metal moments that the real one lacks, so this one's may not be real."]}, "run_times": {"this_property": ["Our DFT code, r²SCAN single point with Bader charges (12 atoms, 648 k-points, spin-polarised): 37 s on 16 vCPUs (AMD EPYC)."]}}